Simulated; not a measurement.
{"formula": "LiCeTiO4", "space_group": "P4/nmm", "property": "refractive index and optical absorption", "method": {"name": "r²SCAN+U by independent particles, moved to HSE06's gap, without excitons, local fields, phonons or spin–orbit coupling", "program": "dft"}, "notes": ["The remaining notes are on the crystal's structure and ground state.", "In our tests on UO₂, CeO₂ and CeF₃, the gap in r²SCAN+U was about 1 to 3 eV too narrow (against the measured gaps in Chen and Kaltsoyannis, J. Phys. Chem. C 126, 11426, 2022; Lukens et al., Chemical Science, 2023; and Itoh et al., Journal of Luminescence, 2009).", "r²SCAN+U can choose the wrong magnetic order, or give one to a crystal that really has none."], "caution": "Some of these results are doubtful; see the notes after them.", "values": {"refractive_index_at_589_nm": null, "onset_of_direct_absorption_at_1_per_μm_eV": null}, "structure": {"origin_choice": 2, "cell": {"a": 3.729, "c": 12.239}, "sites": [["Li", "2a", 0.75, 0.25, 0], ["Ce", "2c", 0.25, 0.25, 0.3832], ["Ti", "2c", 0.25, 0.25, 0.7943], ["O", "2c", 0.25, 0.25, 0.5753], ["O", "2c", 0.25, 0.25, 0.9399], ["O", "4f", 0.75, 0.25, 0.2463]], "relaxed_in": "r²SCAN+U (U = 1 eV on Ce and 1.4 eV on Ti)", "starting_structure": "a calculated one, made by putting other elements into a structure from the Materials Project or the Crystallography Open Database and relaxing it with the learned potential PET-OMat"}, "ground_state": {"method": "r²SCAN+U", "program": "dft", "energy_above_hull_meV_per_atom": 30, "magnetic_order": "ferromagnetic", "kind_of_order_is_decided_in_this_method": false}, "notes_on_the_results": {"notes": ["The unshifted direct gap is under 0.15 eV. The dipoles grow as one over that gap, and a shift doesn't shrink them, so the absorption near the edge can be far too high. So none of the figures in these notes is given as a value.", "Optical spectrum by independent particles, in the DFT code with r²SCAN+U, without excitons, local fields, phonons or spin–orbit coupling. Every transition is moved up by 1.43 eV, which makes the least direct gap 1.57 eV, as in HSE06. That is also its band gap.", "The transition across r²SCAN+U's least direct gap, at Z, is forbidden or nearly so: its Kane energy 2|p|²/m is under 0.01 eV. No transition at that point up to 3.0 eV higher has a mean Kane energy of 1 eV.", "Averaged over polarisations, absorption reaches 1 per μm (10⁴ cm⁻¹) at 2.08 eV, which is 0.51 eV above the band gap of 1.57 eV, and 10 per μm at 5.50 eV. At 589 nm (2.10 eV) it is 2.2 per μm. Direct absorption that is under 1 per μm, but can still matter in a thick piece, begins at the least direct gap of 1.57 eV.", "Some polarisation reaches 1 per μm at 2.06 eV, and at 2.91 eV all of them do, a spread of 0.85 eV. By axis, it is first reached at 2.07 eV across c and 2.86 eV along c.", "Up to 9 eV, the mean ε₂, smoothed by 0.1 eV, has peaks of 0.36 at 2.2 eV, 0.30 at 3.0 eV, 4.4 at 6.4 eV and 5.1 at 8.2 eV.", "With the ions held, the mean permittivity is 4.25 in the static limit, for a long-wave index of 2.06 and a birefringence of 0.029. At 589 nm the mean refractive index is 2.21 (2.26 across c and 2.12 along c), with a birefringence of 0.322. That photon's energy lies above the direct gap, so the index there is the real part of a complex one, and can change fast with the wavelength. The mean index doesn't rise from 656 nm to 486, where it is 2.13 and 2.11, so it has no Abbe number.", "Sunlight (AM1.5G) offers 26.5 mA/cm² above the band gap of 1.57 eV, of which a film 500 nm thick on a mirror, with no reflection at its front, absorbs 12.1. With only the radiative loss of a perfect absorber with that gap, the film's efficiency would be 13.9%.", "The shift exceeds the gap that it corrects, so the strength of the absorption near the edge is uncertain. In a magnet one shift for all transitions is crude, and those within an ion's own shell, which colour many such crystals, are missing. Its magnetic order, with its orbitals, has less symmetry than the given structure, and so adds to any difference between polarisations. Domains, or warmth, would average that part out. r²SCAN+U misplaces the f levels of Ce, so the transitions from or to them are unreliable.", "The order of its spins splits polarisations that the given structure makes alike, so the spread of the onsets is unsure, and the birefringence may owe something to that order.", "The remaining notes are on the crystal's structure and ground state.", "The magnetic order is undecided, since the lowest states are too close to rank with confidence.", "An order of the f orbitals strains the crystal by up to 0.3%, which is averaged out in the structure that is given."], "on_the_method": {"known_error": "Our tests don't cover a spectrum that fails its checks."}}, "run_times": {"this_property": ["HSE06 single point with band energies (14 atoms, 50 k-points, bands at 4 k-points, spin-polarised): 4.0 min on 16 vCPUs (Intel Xeon).", "r²SCAN+U single point with independent-particle optics, 2 runs (14 atoms, 300 k-points, spin-polarised): 59 s (1 k-point for the optics, 51 empty bands) and 10 min (73 empty bands, k·p interpolation between the k-points) on 16 vCPUs (Intel Xeon).", "Together these used 4.1 vCPU-hours."]}}